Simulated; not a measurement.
{"formula": "C6H12CaO14P2", "space_group": "P-1", "property": "quasiparticle band gap", "method": {"name": "G₀W₀ from r²SCAN, without phonons or spin–orbit coupling", "program": "dft", "known_error": "In our tests on 25 oxides such as SnO₂, CaO and LaAlO₃, G₀W₀ from r²SCAN missed 12 measured band gaps by 0.4 eV on average, either way, and lay 0.3 above 13 edges of absorption."}, "notes": ["Excitons absorb light below this gap: by some tens of meV in a covalent semiconductor, by up to several tenths of an eV in an oxide, and by 1 to 4 eV where molecular ions or separate groups, such as NO₂⁻ or VO₄³⁻, hold them.", "The DFT code gives the quasiparticle levels, and our own scripts extrapolate them in plane waves and k-points and interpolate them onto a denser mesh of k-points.", "Coordinates of k are in the reciprocal axes of the conventional cell."], "values": {"band_gap_eV": 6.78, "gap_type": "indirect, but nearly direct", "valence_top_at": "zone-boundary point k = (0, 0.5, 0.5)", "conduction_bottom_at": "zone-boundary point k = (0.5, 0, 0)", "least_direct_gap_eV": 6.83, "least_direct_gap_at": "zone-boundary point k = (0.5, 0, 0)", "numerical_error_eV": 0.07, "quasiparticle_weight_at_valence_top": 0.81, "quasiparticle_weight_at_conduction_bottom": 0.83, "gap_between_the_same_states_in_r²SCAN_eV": 3.74, "gap_between_the_same_states_with_bare_exchange_eV": 12.0}, "structure": {"cell": {"a": 5.369, "b": 5.566, "c": 11.431, "alpha": 82.79, "beta": 86.62, "gamma": 85.11}, "sites": [["Ca", "1a", 0, 0, 0], ["H", "2i", 0.0229, 0.0551, 0.6044], ["H", "2i", 0.2432, 0.0128, 0.2893], ["H", "2i", 0.2581, 0.185, 0.7655], ["H", "2i", 0.4061, 0.802, 0.8154], ["H", "2i", 0.4495, 0.1596, 0.866], ["H", "2i", 0.4918, 0.7077, 0.4874], ["C", "2i", 0.0042, 0.6893, 0.6681], ["C", "2i", 0.0787, 0.077, 0.339], ["C", "2i", 0.2285, 0.6035, 0.5985], ["P", "2i", 0.2791, 0.4672, 0.1462], ["O", "2i", 0.0987, 0.5001, 0.2642], ["O", "2i", 0.1769, 0.2907, 0.0784], ["O", "2i", 0.2978, 0.7259, 0.0924], ["O", "2i", 0.2903, 0.3841, 0.5988], ["O", "2i", 0.3079, 0.0821, 0.837], ["O", "2i", 0.3481, 0.776, 0.5378], ["O", "2i", 0.4587, 0.6294, 0.8049]], "relaxed_in": "r²SCAN+rVV10", "starting_structure": "a measured one from the Crystallography Open Database"}, "ground_state": {"method": "r²SCAN+rVV10", "program": "dft", "energy_above_hull_meV_per_atom": 133, "band_gap_eV": 3.72, "magnetic_order": "none"}, "notes_on_the_results": {"notes": ["G₀W₀ starts from r²SCAN without rVV10, whose gap on this structure is 3.73 eV.", "Other k-points, in another valley or along a flat band, lie so near an edge in energy that whether the gap is direct is too close to tell. Taken at face value, the valence band is about as high at the zone-boundary point k = (0.5, 0.5, 0.5) as at the zone-boundary point k = (0, 0.5, 0.5), and the conduction band is 0.02 eV higher at the zone-boundary point k = (0.5, 0, 0.5) than at the zone-boundary point k = (0.5, 0, 0).", "On 18 k-points, with the screening and the empty bands cut off at 100 eV, G₀W₀'s gap is an unconverged 6.66 eV. Extrapolating the mesh, from 9 and 18 points, changes that by −0.01 eV. Extrapolating the basis, by runs with harder PAW files and cutoffs of up to 260 eV on a coarser mesh, and by a remainder that is fitted to higher cutoffs in small cells, changes it by +0.13 eV. An edge lies between the mesh's points, where the correction is interpolated. The numerical error is about ±0.07 eV, mostly from the basis.", "The remaining notes are on the crystal's structure and ground state.", "Its volume ends 7% smaller than in the measured structure from which it began. The calculation leaves out thermal and zero-point expansion."]}, "run_times": {"this_property": ["G₀W₀@r²SCAN quasiparticle energies with their ground state, 3 runs (35 atoms): from 22 s (9 k-points, 836 bands, 100 eV screening cutoff) to 48 s (4 k-points, 1,693 bands, 165 eV screening cutoff) on 16 vCPUs (Intel Xeon), summing to 1.9 min.", "G₀W₀@r²SCAN quasiparticle energies with their ground state, 2 runs (35 atoms, 4 k-points): 55 s (836 bands, 100 eV screening cutoff) and 85 s (894 bands, 105 eV screening cutoff) on 4 vCPUs (Intel Xeon).", "G₀W₀@r²SCAN quasiparticle energies with their ground state (35 atoms, 4 k-points, 3,280 bands, 260 eV screening cutoff): 83 s on 60 vCPUs (Intel Xeon).", "r²SCAN+rVV10 single point with band energies (35 atoms, 32 k-points, bands at 11 k-points): 15 s on 16 vCPUs (Intel Xeon).", "Together these used 2.1 vCPU-hours."]}}